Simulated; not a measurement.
{"material": "amorphous Ge₃₀Sb₁₆Te₄₈Se₆", "nominal_atomic_percent": {"Ge": 30.0, "Sb": 16.0, "Se": 6.0, "Te": 48.0}, "how_its_cells_were_made": "A learned potential (a NEP) cooled 6 melts of about 100 atoms (starting temperature 1200 K) at 0.7 to 6.3 K/ps, under 0.3 GPa, and another, PET-MAD, annealed them. VASP, in r²SCAN+rVV10 without spin, then relaxed each glass's atoms and volume at 0 K. The melts were cooled under a load, which was chosen to bring six trial glasses near their measured densities. So fast a quench leaves more disorder than a real glass has, and the composition may really crystallise or unmix.", "cell": "Number 3 of 6. One cell's values scatter about the glass's.", "atoms_in_the_cell": {"Ge": 30, "Sb": 16, "Se": 6, "Te": 48}, "structure": {"method": "A learned potential's quench, last relaxed in r²SCAN+rVV10 by our DFT code.", "cubic_cell_side_angstrom": 14.789, "positions_angstrom": {"Ge": [[10.48, 4.03, 10.81], [5.14, 2.02, 10.49], [7.41, 5.35, 14.28], [1.53, 2.78, 10.03], [14.61, 3.21, 11.98], [8.33, 12.99, 10.82], [9.34, 13.04, 7.39], [12.77, 12.86, 11.72], [13.14, 7.64, 1.23], [3.77, 5.67, 9.42], [11.41, 14.44, 8.11], [2.24, 8.91, 8.75], [6.76, 0.65, 13.93], [13.19, 7.14, 11.57], [5.91, 11.17, 8.72], [10.77, 2.01, 2.92], [3.34, 3.12, 6.71], [9.45, 3.76, 4.01], [13.52, 1.05, 5.81], [12.97, 10.02, 13.0], [0.49, 14.17, 8.65], [8.03, 13.4, 14.55], [7.25, 0.56, 4.98], [8.81, 14.13, 3.27], [7.65, 1.2, 10.28], [9.28, 5.73, 12.31], [14.32, 13.53, 5.5], [0.89, 14.48, 2.44], [6.96, 8.29, 11.86], [9.54, 2.13, 0.64]], "Sb": [[4.48, 8.05, 0.25], [0.79, 9.15, 13.06], [3.77, 8.41, 10.9], [3.16, 7.85, 6.46], [10.39, 7.32, 4.23], [2.23, 2.45, 2.98], [5.68, 5.41, 3.25], [13.92, 7.24, 7.04], [4.22, 13.48, 3.38], [7.46, 9.95, 4.29], [9.95, 6.76, 8.15], [2.11, 11.73, 13.55], [10.64, 8.89, 13.92], [2.96, 10.58, 5.56], [13.0, 3.2, 1.98], [1.14, 1.79, 13.9]], "Se": [[14.68, 8.59, 9.14], [7.53, 2.99, 5.19], [4.89, 0.91, 4.59], [6.79, 5.75, 11.74], [12.85, 12.21, 14.01], [12.55, 10.72, 10.74]], "Te": [[2.57, 11.48, 8.23], [10.89, 5.0, 5.94], [5.46, 4.33, 7.88], [7.36, 8.19, 14.67], [3.99, 11.24, 11.49], [2.08, 14.11, 5.53], [3.56, 3.92, 11.6], [10.97, 0.86, 5.32], [5.69, 8.46, 8.75], [8.86, 5.69, 2.33], [7.15, 14.56, 7.52], [13.32, 12.41, 7.71], [4.78, 8.15, 3.05], [4.75, 0.12, 12.4], [12.32, 5.47, 9.53], [0.64, 8.63, 5.11], [6.92, 12.57, 2.04], [9.61, 11.92, 4.97], [3.25, 14.78, 1.06], [9.4, 2.68, 8.86], [13.0, 6.15, 3.33], [7.78, 7.69, 5.94], [14.43, 3.09, 4.48], [13.12, 12.39, 3.51], [9.68, 8.1, 11.07], [1.35, 4.03, 0.81], [11.52, 8.79, 6.96], [2.97, 4.88, 4.33], [3.81, 10.93, 0.86], [11.88, 6.26, 14.05], [11.55, 9.63, 1.84], [0.86, 8.23, 0.94], [13.75, 0.66, 0.58], [0.59, 5.69, 12.14], [3.19, 0.93, 9.01], [13.81, 1.75, 8.32], [5.78, 11.51, 5.95], [8.16, 2.45, 12.66], [10.77, 14.3, 10.8], [0.26, 14.01, 11.33], [8.49, 11.38, 12.97], [7.01, 1.73, 1.53], [0.77, 11.82, 2.23], [10.36, 14.35, 0.28], [1.5, 4.69, 8.19], [8.72, 11.0, 8.96], [12.11, 2.7, 12.45], [4.84, 4.96, 0.59]]}}, "density": {"method": "The volume that VASP's r²SCAN+rVV10 gave after the learned potential's quench.", "known_error": "It was about 4% under the measured density in 32 chalcogenide glasses and films.", "g_per_cm3": 5.51}, "thermal_conductivity": {"method": "Calculated by the harmonic theory of Allen and Feldman, in r²SCAN+rVV10 without spin, by our plane-wave PAW DFT code. That relaxed the cell's atoms again at its volume, to 0.003 eV/Å, and found its force constants by perturbation theory, at 300 eV and Γ. They were interpolated to 4×4×4 wavevectors. The long-ranged forces of the Born charges are left out in this cell, and the levels there are smeared by 0.05 eV. A mode's diffusivity sums its couplings to the others by the heat flux, and we gave that sum's delta function a Gaussian's standard deviation of 0.3 meV, which is four spacings of the lower half of the modes. The modes have Bose–Einstein statistics, and the structure is frozen at every temperature. Anharmonicity, the long free paths of sound waves, any electrons' heat and a film's interfaces are left out.", "known_error": "It usually reads low, and it failed its check on changes. For about 35 chalcogenide glasses and films at room temperature, it gave a median of about 0.75 of the measured value, and 0.6 to 1.15 for eight in ten. Most bulk selenides read about 0.7, as did Ge₂Sb₂Te₅, the best-measured film, while one laboratory's films and two Te-rich glasses mostly read high. It followed the changes among bulk Ge–Ga–Se glasses, but among like tellurides it did worse than assuming none. Other temperatures are unchecked, and many such glasses soften or crystallise below 600 K.", "at_300_k_w_per_m_k": 0.144, "along_x_y_and_z_at_300_k_w_per_m_k": [0.144, 0.128, 0.161], "by_temperature_w_per_m_k": {"100 K": 0.136, "150 K": 0.141, "200 K": 0.143, "250 K": 0.144, "300 K": 0.144, "400 K": 0.145, "500 K": 0.145, "600 K": 0.145}, "notes_on_the_results": {"cautions": ["Its response to a field was very uneven, or off by over 10% by the program's estimate, so it was run again without the field."]}}, "notes_on_the_results": {"remarks": ["5 of the 6 melts showed Bragg peaks at first, and ended amorphous only when cooled again, faster."]}, "run_times": ["r²SCAN+rVV10 relaxation, perturbation theory with a field and Allen–Feldman sums in our DFT code (100 atoms): 2,900 s on 16 vCPUs (AMD EPYC).", "r²SCAN+rVV10 relaxation, perturbation theory and Allen–Feldman sums in our DFT code (100 atoms): 2,659 s on 16 vCPUs (AMD EPYC)."]}